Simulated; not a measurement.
{"formula": "Y2Pt3AgSi4", "space_group": "P-4m2", "property": "orbital make-up of the electronic states", "method": {"name": "r²SCAN, with Löwdin's projections of the states", "program": "our DFT code", "known_error": "In our tests on 61 crystals, our DFT code and VASP agreed within 0.05 eV on a centre and 1 point on a share nine times in ten, but another choice of orbitals often changes a share by 10 to 60% of itself, and typically moves a centre by 0.1 eV, or by 0.3 for an early metal's d and 0.7 for a metal's p."}, "notes": ["Our DFT code projects the states on free atoms' orbitals, made orthogonal by Löwdin's method, and our own script averages over energy, so counts and shares are approximate.", "A shell's centre is the mean energy of the middle 80% of its filled states, over all its element's atoms, and its marks are the means around their 10% and 90% points. Its count includes its share of the bonds, so a formally empty shell has one too.", "Energies are from the Fermi level, and states are counted down to −12 eV, or −17 for Y 4d and Si 3p. A shell may have gaps between its marks, so its centre is a mean and needn't be a level. Weight in a distant band can pull a mark far out, and the centre too.", "Densities of states are of both spins, and are converged to about 5%, except beside narrow peaks and in dips. Those at the Fermi level are averaged over about 0.1 eV, so beside a steep edge they take in its tail.", "The rest of the states lies in shells that aren't named, such as most elements' outer s, or in no orbital, as between the atoms. Most metals' empty p shells aren't projected on, so their neighbours' counts and shares take in part of that weight.", "The d shell of Y is wide enough to take in part of the neighbours' states, so its weight in the filled states and at the Fermi level can be too high.", "These states are calculated without spin–orbit coupling, which would split Pt 5d."], "values": {"filled_shells": {"Y 4d": {"electrons_per_atom": 2.2, "centre_eV": -2.78, "lower_mark_eV": -8.1, "upper_mark_eV": -0.4}, "Pt 5d": {"electrons_per_atom": 8.9, "centre_eV": -4.58, "lower_mark_eV": -6.8, "upper_mark_eV": -2.3}, "Ag 4d": {"electrons_per_atom": 9.7, "centre_eV": -5.85, "lower_mark_eV": -6.9, "upper_mark_eV": -3.9}, "Si 3p": {"electrons_per_atom": 3.0, "centre_eV": -4.08, "lower_mark_eV": -7.4, "upper_mark_eV": -0.8}}, "states_at_the_fermi_level_per_eV_per_atom": 0.35, "mean_states_per_eV_per_atom_in_ranges_from_the_fermi_level": {"−1.5 to 0 eV": 0.47, "−0.3 to 0 eV": 0.38, "0 to 0.3 eV": 0.31, "0 to 1.5 eV": 0.27}, "shares_at_the_fermi_level_percent": {"Si 3p": 34, "Y 4d": 31, "Pt 5d": 18, "Ag 4d": 3, "the rest": 15}, "states_at_the_fermi_level_per_eV_per_atom_of_its_element": {"Y 4d": 0.55, "Pt 5d": 0.21, "Ag 4d": 0.089, "Si 3p": 0.3}}, "structure": {"cell": {"a": 4.186, "c": 9.958}, "sites": [["Y", "2g", 0, 0.5, 0.2541], ["Pt", "1a", 0, 0, 0], ["Pt", "2g", 0, 0.5, 0.6208], ["Ag", "1b", 0.5, 0.5, 0], ["Si", "1c", 0.5, 0.5, 0.5], ["Si", "1d", 0, 0, 0.5], ["Si", "2g", 0, 0.5, 0.8595]], "relaxed_in": "r²SCAN", "starting_structure": "a calculated one from the Alexandria database"}, "ground_state": {"method": "r²SCAN", "program": "our DFT code", "energy_above_hull_meV_per_atom": 17, "magnetic_order": "none"}, "notes_on_the_results": {"notes": ["Within 1.5 eV of the Fermi level the density of states, per eV and atom and averaged over about 0.1 eV, is highest (0.60) at −1.10 eV. Within 1.5 eV of the Fermi level it is lowest (0.24) at +1.35 eV."]}, "run_times": {"this_property": ["Our DFT code, r²SCAN single point with density of states (10 atoms, 324 k-points, 1,792-point k-mesh for the density of states): 23 s on 16 vCPUs (AMD EPYC)."]}}